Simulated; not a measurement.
{"film": "amorphous Ga₂O₃", "defect": "one added H", "series": "Added H atoms in amorphous Ga₂O₃, from site to site", "method": "Plane-wave PAW DFT in our DFT code, at the one k-point (¼, ¼, ¼) and at the film's own fixed lattice. r²SCAN found the structures, with the middle of a smooth cutoff at 330 eV in the searches and then at 540 eV. HSE06, DD-PBE0 and HISS are single points at those structures, at 510 eV. DD-PBE0 has 1/ε∞ = 0.307 of exact exchange, by the film's calculated ε∞, and HISS is a double range-separated hybrid. An even number of electrons was relaxed without spin, and then tested for a lower magnetic state in r²SCAN, but in the hybrids only at saddles with a narrow gap. \"HSE06, relaxed\" is no single point, but has each structure converged again in HSE06. At each charge DFT relaxed starting structures about the site, and for a full shell that stayed there a learned potential proposed more. The lowest form at the site was taken, which needn't be the lowest in the cell. Where hops were searched, it then settled, step by step, into any lower minimum that it reaches with its electrons kept, either over less than 0.2 eV or, if that minimum is no hop away, by a way no higher than its lowest hop. Values are for the settled form unless they say otherwise. H was searched throughout one sphere, of radius 3.5 Å about an O, so its forms lie at different places. At +1 it's a hydroxyl. At −1 it was searched as H⁻ on metal, and separately as a hydroxyl beside two electrons that metals trap within 4.2 Å of the H, and a level takes the lower of those in each method unless it says otherwise. That second search mostly began by drawing two metals together as the O between them made way. It had no learned potential, hops or settling, so how fast its form arises is unknown, and charge 0 wasn't started from it. A hop moves an O or H by over 1.5 Å to another site, or changes what an H is bonded to. It keeps any trapped electrons at every minimum and saddle on its way, and in r²SCAN has a barrier back of at least 0.15 eV. Its barrier is r²SCAN's highest saddle over the start, with no zero-point energy or correction for images. Where it has several, those within 0.1 eV of that one were tested too, and some lower ones, as where its prefactor is large. Its rate adds the waiting time over any of them that lengthens the wait by a quarter or more in some method. An untested one may still be the slowest. A rate is along that one way, and counts no time in any minimum but the start. A hop's end may fall further. A single hop may be undone, so these aren't the activation energies of diffusion. Climbing-image nudged elastic bands (NEBs) ran towards the likeliest neighbouring minima. A saddle was sought at each hump, and any that converged was relaxed down both sides, until saddles, or NEBs with no hump, joined the two ends, or a few rounds had run. The lowest hops found are given, with each sort of end in turn. Rates are from harmonic transition-state theory with quantum modes and no thermal expansion, times Skodje and Truhlar's tunnelling factor for a parabolic barrier. A prefactor is one saddle's rate divided by exp(−barrier/kT), so it includes the zero-point energy, which the barrier leaves out. Every method's rate has r²SCAN's prefactor, in which any other mode within 15 cm⁻¹ of zero counts as 15. The modes are the whole cell's, at the lower cutoff. Structures and charges are r²SCAN's. In, Ga and Zn count as bonded to O within 2.65, 2.35 and 2.5 Å, and to H within 2.45, 2.2 and 2.25. A bond to O is broken or made if it passes that by 0.15 Å on both sides. Coordinates are in Å from the O, the vacant site, the H or the middle of two H.", "film's_making": "The film is modelled by 8 cubic, periodic and stoichiometric cells of 180 atoms, with no surface and no hydrogen of their own. A learned potential cooled each from a melt, at 10 K/ps from 1,900 to 700 K, at no pressure. r²SCAN relaxed the cells to zero pressure, though a cube keeps a shear stress of about 1 GPa, and aged them: it put a vacancy (neutral, and +2) or a proton at each O, or a hydride beside each metal atom, relaxed, undid that and relaxed again, and kept any form that was over 0.04 eV lower with no O–O or metal–metal bond. A wider search can still find lower ones. A sputtered or ALD film isn't made so, and its structure may differ.", "known_errors": "At 34 sites r²SCAN's search was repeated with twice the effort and another seed. Of their 50 lowest barriers, 37 stayed within 0.05 eV. The rest moved by a median of 24%, and three several-fold, mostly as the defect began in another form. At the full cutoff and with opposite finite differences, 12 hops' r²SCAN prefactors moved by 0.08 of a decade (root mean square; 20%), but the harmonic approximation itself wasn't tested. Converged again in cells eight times as large, in r²SCAN at the lower cutoff, 61 barriers moved by 0.10 eV (root mean square; 12% of their mean), and most where the defect rearranges the film widely. Nine more had saddles whose filled level lay over r²SCAN's conduction edge or within 0.3 eV of it, and at least four of those ionised. Even with their electrons kept at the defect, the nine fell by 25% on average (17% in HSE06 at those structures), and two by over 75%. At the same structures, 31 r²SCAN barriers differed in VASP by 0.05 eV (root mean square; 6%). Against the RPA at the same structures, 36 barriers of defects with H were on average 12% lower in r²SCAN, and 7 to 8% in HSE06 and DD-PBE0, while HISS's scattered by 12%. For 24 of bare vacancies, the root mean square difference was 5% in HSE06 and DD-PBE0, 10% in r²SCAN and 14% in HISS. ", "lab_check": "We found no measurement of single hops in a film, or of H⁻'s, so only H⁺'s long-range diffusion was tested. For H⁺ in crystalline In₂O₃, HSE06's diffusivity at 450 °C was 6 times the measured one, within our bar of 30 times, but its activation energy was 44% (0.21 eV) too high, which misses our bar of 25%. In amorphous InGaZnO₄, HSE06's diffusivity (a geometric mean of eight cells) was off from four measured ones by a factor of 12 (from the logarithms' root mean square), within the bar of 30, being about 12 times too low at 100 °C and 19 times too high at 400. Its activation energy was 54% (0.44 eV) over the slope through those four, which misses the bar of 25%, and the other methods' were 46 to 68% over. The search was widened after the first comparison, in which HSE06 had a factor of 14 and 61%. The four are from one study, by way of a later paper's figure, of films rich in H whose ratio we took to be 1:1:1, and don't lie on one line: deuterium's slope up to 200 °C is 0.89 eV, and H's from 300 °C is 1.29. In crystalline ZnO, where we set no bar as measured slopes disagree, HSE06's diffusivity at 300 °C was about 85 times two measured ones, which traps may lower. Models of films' anneals and transistors' drift that were built on like calculations have missed their tests against measurements.", "cell": {"atoms": "Ga72 O108", "side_Å": 12.8, "film's_density_g/cm³": 5.26}, "site": "cell 7, site 131, an O that was chosen at random, apart from its cell's others", "charges": [{"charge": "+1", "start": {"hydrogen_is": "a hydroxyl", "hydrogen": [{"nearest_O_Å": 0.992, "next_O_Å": 1.7, "between_those_O_Å": 2.67, "nearest_O's_metals": "Ga at 1.96 Å (5 O), Ga at 2.05 Å (6 O), Ga at 2.14 Å (5 O)", "Bader_charge_e": 0.62}]}, "search": "39 relaxations at neighbouring places, 65 NEBs and 74 saddles", "hops": [{"hop": "the proton moves to another O", "saddles_on_the_way": 1, "H_moves_Å": [2.2], "film's_change": {"furthest_move": "Ga by 0.40 Å", "bonds_broken": "1 Ga–O", "bonds_made": "1 Ga–O"}, "saddle": {"its_unstable_mode_moves_most": "H", "hydrogen": [{"nearest_O_Å": 1.175, "next_O_Å": 1.3, "between_those_O_Å": 2.45, "nearest_O's_metals": "Ga at 1.88 Å (4 O), Ga at 1.93 Å (5 O)", "Bader_charge_e": 0.63}], "atoms_within_3.5_Å_of_the_moving_H_xyz": "H 0.00 0.00 0.00; O 0.80 0.25 -0.82; O -0.70 -0.05 1.09; Ga 0.35 1.61 1.40; O 0.20 -2.30 -0.76; Ga 1.85 -1.37 -0.99; O 1.48 0.39 2.20; O -2.50 -0.70 -0.73; Ga -1.32 -1.71 -1.71; Ga 0.02 -0.96 2.66; Ga 1.93 1.17 -2.01; Ga -2.52 -1.22 1.26; O 0.48 3.17 0.46; O -2.18 2.44 0.19; Ga -3.05 1.05 -0.70; O 0.65 -2.64 2.12; O 2.90 -1.83 0.51; Ga -0.25 -3.41 0.66", "imaginary_wavenumber_cm⁻¹": 912}, "end": {"hydrogen_is": "a hydroxyl", "hydrogen": [{"nearest_O_Å": 0.966, "next_O_Å": 2.62, "between_those_O_Å": 3.25, "nearest_O's_metals": "Ga at 1.92 Å (4 O), Ga at 2.01 Å (5 O)", "Bader_charge_e": 0.58}]}, "end_over_the_start_eV": {"r²SCAN": 0.39, "HSE06": 0.39, "DD-PBE0": 0.39, "HISS": 0.41, "HSE06, relaxed": 0.39}, "barrier_eV": {"HSE06": 0.8}, "barrier's_range_across_methods": {"eV": 0.2, "percent_of_their_mean": 24}, "zero-point_change_eV": -0.17, "rates": {"100 °C": {"prefactor_THz": 1700.0, "log10_of_the_rate_per_second": {"r²SCAN": 5.0, "HSE06": 4.4, "DD-PBE0": 3.7, "HISS": 2.2, "HSE06, relaxed": 4.3}, "range_in_decades": 2.7, "H's_rate_over_D's": 5.0}, "250 °C": {"prefactor_THz": 370.0, "log10_of_the_rate_per_second": {"r²SCAN": 7.2, "HSE06": 6.8, "DD-PBE0": 6.4, "HISS": 5.3, "HSE06, relaxed": 6.8}, "range_in_decades": 2.0, "H's_rate_over_D's": 3.0}, "400 °C": {"prefactor_THz": 180.0, "log10_of_the_rate_per_second": {"r²SCAN": 8.6, "HSE06": 8.2, "DD-PBE0": 7.9, "HISS": 7.0, "HSE06, relaxed": 8.2}, "range_in_decades": 1.5, "H's_rate_over_D's": 2.4}}}, {"hop": "the proton moves to another O", "saddles_on_the_way": 1, "H_moves_Å": [3.44], "film's_change": {"furthest_move": "Ga by 0.64 Å", "move_over_0.5_Å": "1 Ga and 2 O", "bonds_broken": "1 Ga–O", "bonds_made": "1 Ga–O"}, "saddle": {"its_unstable_mode_moves_most": "H", "hydrogen": [{"nearest_O_Å": 0.957, "next_O_Å": 2.05, "between_those_O_Å": 2.88, "nearest_O's_metals": "Ga at 1.95 Å (4 O), Ga at 1.96 Å (5 O)", "Bader_charge_e": 0.57}], "atoms_within_3.5_Å_of_the_moving_H_xyz": "H 0.00 0.00 0.00; O 0.86 -0.38 0.19; O -1.94 0.06 0.66; O -1.09 -1.05 -1.49; Ga -1.29 -1.74 0.53; O -0.71 2.02 -0.64; Ga -1.11 1.67 1.18; Ga -1.65 0.71 -1.57; Ga 2.24 0.98 -0.07; O 0.55 1.70 1.87; Ga 1.47 -1.26 1.83; O -0.31 -2.06 2.17; O 2.98 -0.07 1.27; Ga 0.04 -2.03 -2.53; O 2.82 0.07 -1.66; O 1.53 -2.60 -1.54; O 1.98 2.76 -0.40; O -0.68 -3.42 -0.07", "imaginary_wavenumber_cm⁻¹": 217}, "end": {"hydrogen_is": "a hydroxyl", "hydrogen": [{"nearest_O_Å": 0.965, "next_O_Å": 2.04, "between_those_O_Å": 2.64, "nearest_O's_metals": "Ga at 1.86 Å (4 O), Ga at 1.96 Å (5 O)", "Bader_charge_e": 0.58}]}, "end_over_the_start_eV": {"r²SCAN": 0.17, "HSE06": 0.15, "DD-PBE0": 0.13, "HISS": 0.14, "HSE06, relaxed": 0.14}, "barrier_eV": {"r²SCAN": 0.91, "HSE06": 0.91, "DD-PBE0": 0.92, "HSE06, relaxed": 0.91}, "barrier's_range_across_methods": {"eV": 0.05, "percent_of_their_mean": 6}, "zero-point_change_eV": -0.04, "rates": {"100 °C": {"prefactor_THz": 65.0, "log10_of_the_rate_per_second": {"r²SCAN": 1.5, "HSE06": 1.6, "DD-PBE0": 1.4, "HISS": 0.9, "HSE06, relaxed": 1.5}, "range_in_decades": 0.7, "H's_rate_over_D's": 1.2}, "250 °C": {"prefactor_THz": 63.0, "log10_of_the_rate_per_second": {"r²SCAN": 5.0, "HSE06": 5.1, "DD-PBE0": 4.9, "HISS": 4.6, "HSE06, relaxed": 5.0}, "range_in_decades": 0.5, "H's_rate_over_D's": 1.2}, "400 °C": {"prefactor_THz": 64.0, "log10_of_the_rate_per_second": {"r²SCAN": 7.0, "HSE06": 7.0, "DD-PBE0": 6.9, "HISS": 6.6, "HSE06, relaxed": 7.0}, "range_in_decades": 0.4, "H's_rate_over_D's": 1.1}}}, {"hop": "the proton moves to another O", "saddles_on_the_way": 4, "at_the_highest": "H turns on its O", "H_moves_Å": [1.99], "film's_change": {"furthest_move": "Ga by 1.31 Å", "move_over_0.5_Å": "4 Ga and 6 O", "bonds_broken": "5 Ga–O", "bonds_made": "2 Ga–O"}, "saddle": {"its_unstable_mode_moves_most": "H", "hydrogen": [{"nearest_O_Å": 0.957, "next_O_Å": 2.05, "between_those_O_Å": 2.87, "nearest_O's_metals": "Ga at 1.95 Å (4 O), Ga at 1.96 Å (5 O)", "Bader_charge_e": 0.57}], "atoms_within_3.5_Å_of_the_moving_H_xyz": "H 0.00 0.00 0.00; O 0.86 -0.38 0.18; O -1.94 0.06 0.65; O -1.09 -1.05 -1.49; Ga -1.29 -1.73 0.52; O -0.71 2.03 -0.65; Ga -1.10 1.68 1.18; Ga -1.64 0.71 -1.57; Ga 2.24 0.99 -0.07; O 0.55 1.70 1.86; Ga 1.47 -1.25 1.82; O -0.31 -2.06 2.17; O 2.98 -0.07 1.26; Ga 0.05 -2.03 -2.54; O 2.82 0.07 -1.67; O 1.54 -2.60 -1.55; O 1.99 2.76 -0.41; O -0.68 -3.42 -0.07", "imaginary_wavenumber_cm⁻¹": 229}, "end": {"hydrogen_is": "a hydroxyl", "hydrogen": [{"nearest_O_Å": 1.009, "next_O_Å": 1.67, "between_those_O_Å": 2.68, "nearest_O's_metals": "Ga at 1.88 Å (4 O), Ga at 1.90 Å (4 O)", "Bader_charge_e": 0.66}]}, "end_over_the_start_eV": {"r²SCAN": 0.39, "HSE06": 0.34, "DD-PBE0": 0.31, "HISS": 0.3, "HSE06, relaxed": 0.33}, "barrier_eV": {"r²SCAN": 0.91, "HSE06": 0.91, "DD-PBE0": 0.92, "HSE06, relaxed": 0.91}, "barrier's_range_across_methods": {"eV": 0.06, "percent_of_their_mean": 6}, "zero-point_change_eV": -0.04, "rates": {"100 °C": {"prefactor_THz": 75.0, "log10_of_the_rate_per_second": {"r²SCAN": 1.6, "HSE06": 1.6, "DD-PBE0": 1.4, "HISS": 0.9, "HSE06, relaxed": 1.6}, "range_in_decades": 0.7, "H's_rate_over_D's": 1.2}, "250 °C": {"prefactor_THz": 72.0, "log10_of_the_rate_per_second": {"r²SCAN": 5.1, "HSE06": 5.1, "DD-PBE0": 5.0, "HISS": 4.6, "HSE06, relaxed": 5.1}, "range_in_decades": 0.5, "H's_rate_over_D's": 1.2}, "400 °C": {"prefactor_THz": 73.0, "log10_of_the_rate_per_second": {"r²SCAN": 7.1, "HSE06": 7.1, "DD-PBE0": 7.0, "HISS": 6.7, "HSE06, relaxed": 7.1}, "range_in_decades": 0.4, "H's_rate_over_D's": 1.1}}}]}, {"charge": "−1", "start": {"hydrogen_is": "H on metal", "hydrogen": [{"nearest_O_Å": 2.366, "its_metals": "Ga at 1.66 Å (4 O), Ga at 1.89 Å (4 O)", "Bader_charge_e": -0.47}]}, "search": "22 relaxations at neighbouring places, 20 NEBs and 26 saddles", "ionising": "It can give electrons to the conduction band, as it becomes a hydroxyl. In r²SCAN the lowest such way found has its top 1.51 eV over the start. That is only an upper bound, and has no rate, since the band lies well over its true edge at this k-point.", "hops": [{"hop": "H moves among the metals", "saddles_on_the_way": 1, "H_moves_Å": [3.98], "film's_change": {"furthest_move": "Ga by 0.50 Å", "bonds_broken": "1 Ga–O"}, "saddle": {"its_unstable_mode_moves_most": "H", "hydrogen": [{"nearest_O_Å": 2.043, "its_metals": "Ga at 1.52 Å (3 O), Ga at 1.83 Å (4 O)", "Bader_charge_e": -0.41}], "atoms_within_3.5_Å_of_the_moving_H_xyz": "H 0.00 0.00 0.00; Ga 0.59 1.31 -0.47; Ga 0.32 -1.66 -0.70; O -1.47 -1.42 -0.08; O 2.01 -1.01 -0.34; O -1.01 2.09 0.09; O 1.77 2.05 0.75; O -0.46 -1.42 -2.41; O 1.53 1.28 -2.08; Ga -1.66 -1.79 1.69; O -0.05 1.49 2.62; Ga 1.76 1.18 2.42; Ga -2.39 -1.25 -1.80; Ga -2.20 2.16 -1.28; O 2.24 -0.58 2.41; O -2.64 0.60 -2.10; O -1.72 -0.48 2.98", "imaginary_wavenumber_cm⁻¹": 152}, "end": {"hydrogen_is": "H on metal", "hydrogen": [{"nearest_O_Å": 2.453, "its_metals": "Ga at 1.61 Å (4 O)", "Bader_charge_e": -0.48}]}, "end_over_the_start_eV": {"r²SCAN": -0.43, "HSE06": -0.45, "DD-PBE0": -0.48, "HISS": -0.53, "HSE06, relaxed": -0.46}, "barrier_eV": {"r²SCAN": 1.2, "HSE06": 1.22, "DD-PBE0": 1.25, "HISS": 1.29, "HSE06, relaxed": 1.22}, "barrier's_range_across_methods": {"eV": 0.09, "percent_of_their_mean": 7}, "zero-point_change_eV": -0.03, "rates": {"100 °C": {"prefactor_THz": 58.0, "log10_of_the_rate_per_second": {"r²SCAN": -2.5, "HSE06": -2.8, "DD-PBE0": -3.1, "HISS": -3.6, "HSE06, relaxed": -2.7}, "range_in_decades": 1.2, "H's_rate_over_D's": 1.0}, "250 °C": {"prefactor_THz": 62.0, "log10_of_the_rate_per_second": {"r²SCAN": 2.2, "HSE06": 2.0, "DD-PBE0": 1.7, "HISS": 1.4, "HSE06, relaxed": 2.0}, "range_in_decades": 0.8, "H's_rate_over_D's": 1.0}, "400 °C": {"prefactor_THz": 65.0, "log10_of_the_rate_per_second": {"r²SCAN": 4.8, "HSE06": 4.6, "DD-PBE0": 4.5, "HISS": 4.2, "HSE06, relaxed": 4.7}, "range_in_decades": 0.6, "H's_rate_over_D's": 1.0}}}, {"hop": "from H on metal to a hydroxyl", "saddles_on_the_way": 1, "H_moves_Å": [4.32], "film's_change": {"furthest_move": "O by 1.85 Å", "move_over_0.5_Å": "2 O and 1 Ga", "bonds_broken": "3 Ga–O", "bonds_made": "2 Ga–O"}, "saddle": {"its_unstable_mode_moves_most": "H", "hydrogen": [{"nearest_O_Å": 1.373, "next_O_Å": 2.69, "between_those_O_Å": 3.32, "nearest_O's_metals": "Ga at 1.84 Å (4 O), Ga at 1.88 Å (5 O)", "its_metals": "Ga at 1.63 Å (3 O), Ga at 2.16 Å (4 O)", "Bader_charge_e": 0.01}], "atoms_within_3.5_Å_of_the_moving_H_xyz": "H 0.00 0.00 0.00; O -0.24 0.00 -1.35; Ga 0.10 -0.88 1.36; Ga 1.42 -0.77 -1.43; O -1.45 -2.05 0.96; O 0.58 2.64 -0.52; O -0.32 0.29 2.83; O 2.85 0.36 -0.97; O 1.73 -2.48 -0.81; Ga -1.65 1.45 2.24; Ga -1.45 -0.20 -2.78; Ga 2.23 2.11 -1.05; O 1.06 -2.49 1.83; O 1.43 2.20 2.07; O -2.99 1.05 1.12", "imaginary_wavenumber_cm⁻¹": 919}, "end": {"hydrogen_is": "a hydroxyl", "hydrogen": [{"nearest_O_Å": 0.979, "next_O_Å": 1.77, "between_those_O_Å": 2.69, "nearest_O's_metals": "Ga at 1.95 Å (5 O), Ga at 1.95 Å (5 O)", "Bader_charge_e": 0.63}], "trapped_electrons": {"of_the_highest_filled_level": "Ga with 3 O has 22% (and gains 0.66 e), Ga with 3 O has 20% (and gains 0.56 e)", "closest_of_those_metals": "Ga–Ga at 2.42 Å, against 3.16 in the perfect film"}}, "end_over_the_start_eV": {"r²SCAN": -0.59, "HSE06": -0.58, "DD-PBE0": -0.5, "HISS": -0.39, "HSE06, relaxed": -0.58}, "barrier_eV": {"r²SCAN": 1.54, "HSE06": 1.61, "DD-PBE0": 1.69, "HISS": 1.81, "HSE06, relaxed": 1.61}, "barrier's_range_across_methods": {"eV": 0.26, "percent_of_their_mean": 16}, "zero-point_change_eV": -0.09, "rates": {"100 °C": {"prefactor_THz": 320.0, "log10_of_the_rate_per_second": {"r²SCAN": -6.4, "HSE06": -7.2, "DD-PBE0": -8.3, "HISS": -9.9, "HSE06, relaxed": -7.2}, "range_in_decades": 3.6, "H's_rate_over_D's": 2.8}, "250 °C": {"prefactor_THz": 140.0, "log10_of_the_rate_per_second": {"r²SCAN": -0.7, "HSE06": -1.4, "DD-PBE0": -2.1, "HISS": -3.3, "HSE06, relaxed": -1.4}, "range_in_decades": 2.5, "H's_rate_over_D's": 2.0}, "400 °C": {"prefactor_THz": 99.0, "log10_of_the_rate_per_second": {"r²SCAN": 2.4, "HSE06": 1.9, "DD-PBE0": 1.4, "HISS": 0.5, "HSE06, relaxed": 1.9}, "range_in_decades": 2.0, "H's_rate_over_D's": 1.7}}}]}], "note_on_the_runs": "A run of rough relaxations has up to four, with the time of all and the steps of the longest.", "run_times": ["rough r²SCAN relaxations of a search, in our DFT code, 18 runs (181 atoms): 98 to 626 s each on 8 vCPUs (AMD EPYC, Intel Xeon).", "rough r²SCAN bands, with their saddles and descents, in our DFT code, 85 runs (181 atoms): 127 to 2,710 s each on 8 vCPUs (AMD EPYC, Intel Xeon).", "r²SCAN saddle search and single point, in our DFT code, 6 runs (181 atoms): 288 to 390 s each on 8 vCPUs (AMD EPYC).", "single points in HSE06, DD-PBE0, HISS, with the search for lower states, in our DFT code, 10 runs (181 atoms): 35 to 46 s each on one H200.", "HSE06 saddle search and single point, in our DFT code, 5 runs (181 atoms): 21 to 31 s each on one H200.", "r²SCAN relaxation and single point, in our DFT code, 5 runs (181 atoms): 177 to 232 s each on 8 vCPUs (AMD EPYC).", "HSE06 relaxation and single point, in our DFT code, 5 runs (181 atoms): 19 to 24 s each on one H200.", "the whole cell's rough r²SCAN force constants, by finite differences, in our DFT code, 7 runs (181 atoms): 175 to 225 s each on one H200."]}